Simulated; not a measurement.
{"formula": "NiSbS", "space_group": "P2_13", "property": "Mössbauer parameters", "of": {"nucleus": "121Sb"}, "method": {"name": "r²SCAN", "program": "dft", "known_error": "In our tests its isomer shifts missed 16 measured ones by 0.5 mm/s on average, and its quadrupole couplings missed 83 measured ones of various elements, three of them Sb's, by 10% in the median."}, "notes": ["The parameters are for atoms at rest. The coupling is eQVzz, for a tabulated quadrupole moment Q of −543 mb (Stone, IAEA, INDC(NDS)-0833, 2021).", "The isomer shift is against InSb, from the density at the nucleus by a straight line that is fitted to measured shifts. In our tests that line put InSb itself at +0.47 mm/s, and not at zero. How well it ranks similar crystals hasn't been tested.", "Spin–orbit coupling is left out, which can move the gradients at and beside Sb. In our tests it moved some heavy elements' by next to nothing, and Bi's in Bi₂Se₃ by over half."], "structure": {"cell": {"a": 5.933}, "sites": [["Ni", "4a", 0.267, 0.267, 0.267], ["Sb", "4a", 0.6226, 0.6226, 0.6226], ["S", "4a", 0.8689, 0.8689, 0.8689]], "relaxed_in": "r²SCAN", "starting_structure": "a measured one from the Crystallography Open Database"}, "values": {"sites": {"Sb": {"isomer_shift_mm_per_s": -2.46, "quadrupole_coupling_mm_per_s": -13.83, "Vzz_1e21_V_per_m2": 31.5, "asymmetry": 0, "Vzz_axis": "along ⟨111⟩ (towards a neighbouring S)"}}}, "ground_state": {"method": "r²SCAN", "program": "dft", "energy_above_hull_meV_per_atom": 0, "magnetic_order": "none"}, "notes_on_the_results": {"notes": ["By Löwdin's projections, Sb's valence shell holds 1.79 s and 3.01 p electrons, of which the p orbital along the axis of Vzz holds 0.77 electrons, and the two across it 1.12 each on average. These counts move charge from anions to cations, so they compare only between sites with like neighbours, and to about 0.03 electron. They can explain a change of tens of percent in a gradient, but no smaller one. In a few test crystals an s electron was worth about −19 mm/s of shift, and a p electron +1."]}, "run_times": {"this_property": ["r²SCAN single point with electric field gradients (12 atoms, 1,024 k-points): 15 s on 16 vCPUs (Intel Xeon).", "r²SCAN single point with electric field gradients (12 atoms, 432 k-points): 31 s on 4 vCPUs (Intel Xeon).", "r²SCAN single point (12 atoms, 432 k-points): 37 s on 4 vCPUs (Intel Xeon).", "Together these used 8.5 vCPU-minutes."]}}